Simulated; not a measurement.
{"formula": "SrPdF4", "space_group": "I4/mcm", "property": "effective masses", "method": {"name": "r²SCAN without spin–orbit coupling or phonons, as the bare bands' conductivity masses, averaged over each edge's carriers at 300 K", "program": "The DFT code and BoltzTraP2 26.3.1"}, "notes": ["A carrier's mass is the harmonic mean over directions.", "The distance to the next band is the least at one k-point, among the states within 0.1 eV of the edge.", "Coordinates of k are in the reciprocal axes of the conventional cell.", "The remaining notes are on the crystal's structure and ground state.", "In our tests on compounds of Rh, Ir, Pd, Pt or Au with oxygen or a halogen, the gap in r²SCAN was typically 30 to 50% narrower than HSE06's, which may itself be too wide."], "caution": "Some of these results are doubtful; see the notes after them.", "structure": {"cell": {"a": 5.827, "c": 10.678}, "sites": [["Sr", "4a", 0, 0, 0.25], ["Pd", "4d", 0, 0.5, 0], ["F", "16l", 0.1698, 0.6698, 0.1319]], "relaxed_in": "r²SCAN", "starting_structure": "a calculated one from the Materials Project"}, "values": {"electron_mass_mₑ": 2.2, "electron_masses_by_direction_mₑ": {"in the ab plane": 3.4, "along c": 1.3}, "electron_density_of_states_mass_mₑ": 3.7, "effective_density_of_conduction_states_at_300_K_per_cm3": 1.8e+20, "conduction_bottom_at": "zone-boundary point k = (0.5, 0.5, 0)", "distance_to_the_next_conduction_band_eV": 0.26, "hole_mass_mₑ": 13, "hole_masses_by_direction_mₑ": {"in the ab plane": 13, "along c": 15}, "hole_density_of_states_mass_mₑ": 14, "effective_density_of_valence_states_at_300_K_per_cm3": 1.4e+21, "valence_top_at": "zone-boundary point k = (0.5, 0.5, 0)", "distance_to_the_next_valence_band_eV": 0.0}, "ground_state": {"method": "r²SCAN", "program": "dft", "energy_above_hull_meV_per_atom": 0, "magnetic_order": "none"}, "notes_on_the_results": {"notes": ["The gap of these bands, 1.68 eV, is well under HSE06's with spin–orbit coupling, 3.58, so their edges may be other states than the real ones, or have other shapes."], "on_the_method": {"known_error": "We have no test on bands as narrow as its holes', whose masses depend strongly on the functional, and whose real carriers often hop as small polarons."}}, "run_times": {"this_property": ["r²SCAN single point with band energies (12 atoms, 75 k-points, bands at 38 k-points): 13 s on 4 vCPUs (Intel Xeon).", "r²SCAN single point with band energies, 4 runs (12 atoms, 75 k-points): from 5 s (bands at 161 k-points) to 9 s (bands at 320 k-points) on 16 vCPUs (AMD EPYC), summing to 27 s.", "BoltzTraP2, band interpolation and Boltzmann transport (12 atoms, 6 bands, 312 irreducible k-points): 6 s on 4 vCPUs (Intel Xeon).", "Together these used 8.5 vCPU-minutes."]}}